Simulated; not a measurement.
{"formula": "La2Pd4Si3P", "space_group": "P4mm", "property": "orbital make-up of the electronic states", "method": {"name": "r²SCAN, with Löwdin's projections of the states", "program": "our DFT code", "known_error": "In our tests on 61 crystals, our DFT code and VASP agreed within 0.05 eV on a centre and 1 point on a share nine times in ten, but another choice of orbitals often changes a share by 10 to 60% of itself, and typically moves a centre by 0.1 eV, or by 0.3 for an early metal's d and 0.7 for a metal's p."}, "notes": ["Our DFT code projects the states on free atoms' orbitals, made orthogonal by Löwdin's method, and our own script averages over energy, so counts and shares are approximate.", "A shell's centre is the mean energy of the middle 80% of its filled states, over all its element's atoms, and its marks are the means around their 10% and 90% points. Its count includes its share of the bonds, so a formally empty shell has one too.", "Energies are from the Fermi level, and states are counted down to −12 eV, or −17 for La 5d, Si 3p and P 3p. A shell may have gaps between its marks, so its centre is a mean and needn't be a level. Weight in a distant band can pull a mark far out, and the centre too.", "Densities of states are of both spins, and are converged to about 5%, except beside narrow peaks and in dips. Those at the Fermi level are averaged over about 0.1 eV, so beside a steep edge they take in its tail.", "The rest of the states lies in shells that aren't named, such as most elements' outer s, or in no orbital, as between the atoms. Most metals' empty p shells aren't projected on, so their neighbours' counts and shares take in part of that weight.", "The d shell of La is wide enough to take in part of the neighbours' states, so its weight in the filled states and at the Fermi level can be too high.", "The f shell of La is empty in the free atom, so its count is mixed in from other states, and its weight in the filled states and at the Fermi level depends much on the projection."], "structure": {"cell": {"a": 4.262, "c": 9.975}, "sites": [["La", "1a", 0, 0, 0], ["La", "1b", 0.5, 0.5, 0.4932], ["Pd", "2c", 0.5, 0, 0.2447], ["Pd", "2c", 0.5, 0, 0.748], ["Si", "1a", 0, 0, 0.3759], ["Si", "1a", 0, 0, 0.6161], ["Si", "1b", 0.5, 0.5, 0.8718], ["P", "1b", 0.5, 0.5, 0.1057]], "relaxed_in": "r²SCAN", "starting_structure": "a calculated one, made by putting other elements into a structure from the Materials Project or the Crystallography Open Database and relaxing it with the learned potential PET-OMat"}, "values": {"filled_shells": {"La 5d": {"electrons_per_atom": 2.2, "centre_eV": -2.73, "lower_mark_eV": -7.9, "upper_mark_eV": -0.3}, "La 4f": {"electrons_per_atom": 0.2, "centre_eV": -2.29, "lower_mark_eV": -5.7, "upper_mark_eV": -0.2}, "Pd 4d": {"electrons_per_atom": 9.2, "centre_eV": -3.59, "lower_mark_eV": -5.3, "upper_mark_eV": -1.6}, "Si 3p": {"electrons_per_atom": 2.8, "centre_eV": -3.38, "lower_mark_eV": -6.7, "upper_mark_eV": -0.5}, "P 3p": {"electrons_per_atom": 3.6, "centre_eV": -4.04, "lower_mark_eV": -6.5, "upper_mark_eV": -1.0}}, "states_at_the_fermi_level_per_eV_per_atom": 0.43, "mean_states_per_eV_per_atom_in_ranges_from_the_fermi_level": {"−1.5 to 0 eV": 0.61, "−0.3 to 0 eV": 0.53, "0 to 0.3 eV": 0.38, "0 to 1.5 eV": 0.31}, "shares_at_the_fermi_level_percent": {"Pd 4d": 27, "Si 3p": 26, "La 5d": 25, "P 3p": 5, "La 4f": 4, "the rest": 13}, "states_at_the_fermi_level_per_eV_per_atom_of_its_element": {"La 5d": 0.55, "La 4f": 0.08, "Pd 4d": 0.3, "Si 3p": 0.37, "P 3p": 0.22}}, "ground_state": {"method": "r²SCAN", "program": "our DFT code", "energy_above_hull_meV_per_atom": 39, "magnetic_order": "none"}, "notes_on_the_results": {"notes": ["Within 1.5 eV of the Fermi level the density of states, per eV and atom and averaged over about 0.1 eV, is highest (0.96) at −0.50 eV. It stays above half of that from −0.78 to −0.03 eV. Within 1.5 eV of the Fermi level it is lowest (0.21) at +1.35 eV."]}, "run_times": {"this_property": ["Our DFT code, r²SCAN single point with density of states (10 atoms, 256 k-points, 1,792-point k-mesh for the density of states): 27 s on 16 vCPUs (AMD EPYC)."]}}